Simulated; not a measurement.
{"formula": "Mg2CuAl3", "space_group": "P6_3/mmc", "property": "optical response and colour of a metal", "method": {"name": "r²SCAN", "program": "dft", "known_error": "In our tests on 21 metals, its reflectance near 633 nm missed the measured one by 4 percentage points in the median, but by 19 to 28 in copper, TiN and AuAl₂, and in an earlier test by 38 in VN."}, "notes": ["The spectrum is that of independent particles, without local fields or spin–orbit coupling. The free electrons' damping isn't calculated, but taken as 0.1 eV. The transitions between bands are smeared by 0.1 eV, and their lifetimes, which would smooth peaks and dips, are left out.", "A reflectance is a flat surface's at normal incidence, and the colour is that of its mirror reflection in daylight. They and ε are means over polarisations. The film is free-standing and has that mean ε, and the sunlight is AM1.5G. The sphere is far smaller than the wavelength, and a value for a range is a mean over photon energy.", "The lowest plasmon is taken as the first energy at which ε₁ rises through zero with an ε₂ under 2, or under 5 if that zero is sharp. The strongest peak of energy loss can lie far higher. Over 8 eV ε₁ often grazes zero, so the plasmon can be many eV wide, and another zero could have counted. Its energy hasn't been tested against measurement."], "structure": {"cell": {"a": 5.337, "c": 8.186}, "sites": [["Mg", "4f", "1/3", "2/3", 0.0634], ["Cu", "2a", 0, 0, 0], ["Al", "6h", 0.8326, 0.6652, 0.25]], "relaxed_in": "r²SCAN", "starting_structure": "a calculated one from the Alexandria database"}, "values": {"unscreened_plasma_energy_of_free_electrons_eV": 5.84, "least_unscreened_plasma_energy_over_polarisations_eV": 4.25, "polarisation_of_plasmon_and_onset": "across c", "lowest_plasmon_eV": 14.38, "interband_onset_eV": null, "reflectance_percent": {"450 nm": 78, "550 nm": 77, "633 nm": 76, "650 nm": 75}, "permittivity_at_633_nm": {"ε1": -23, "ε2": 33}, "interband_ε2": {"0.5 eV": 110, "0.75 eV": 112, "1 eV": 68, "1.25 eV": 52, "1.5 eV": 43, "2 eV": 31, "3 eV": 12, "5 eV": 3.1}, "plasmonic_quality_−ε1/ε2_at_633_nm": 0.72, "colour_CIELAB": {"L*": 90, "a*": 0, "b*": -1, "C*": 1}, "sunlight_absorbed_by_an_opaque_piece_percent": 22, "daylight_through_a_10_nm_film_percent": 13, "width_of_hyperbolic_range_eV": 0.0, "absorption_of_a_small_sphere_in_water_um2_per_um3": {"400 to 700 nm": 7.1, "700 to 1350 nm": 2.2}, "mean_interband_ε2_from_800_to_2500_nm": 75}, "ground_state": {"method": "r²SCAN", "program": "dft", "energy_above_hull_meV_per_atom": 15, "magnetic_order": "none"}, "notes_on_the_results": {"notes": ["The free electrons' plasma energy is 5.84 eV (6.5 across c and 4.2 along c). The plasmon is given for light polarised across c, where the crystal conducts best. With the transitions between bands, the lowest plasmon lies at 14.38 eV, where that polarisation's ε₁ rises through zero and ε₂, with the free electrons' part, is 0.24.", "For light polarised across c, the ε₂ of the transitions between bands is already over 1 at 0.3 eV, the lowest energy that is looked at, so no onset is given. A clear window, in which it stays under 1 just above the plasmon, is looked for only where the plasmon lies under 5 eV.", "At 633 nm, by axis, ε is −33 + 29i across c and −4.1 + 40i along c. Depending on the polarisation, it reflects 81% across c and 66% along c, a contrast of 15 points.", "The absorption of a small sphere of it in water has no strong, clear peak between 0.5 and 5 eV, but rises to 88 μm² per μm³ by 5 eV. The sphere's plasmon needs ε₁ near −3.5 and a small ε₂.", "From 0.47 eV to 0.85 eV, ε₁ is negative for one polarisation and positive for another, and that is the widest of several such stretches. But to count as hyperbolic it has to be larger in size than ε₂ in both, and no such range is 0.05 eV wide. Within that stretch it comes nearest at 0.57 eV, where ε is −93 + 162i across c and 34 + 61i along c."]}, "run_times": {"this_property": ["r²SCAN single point with independent-particle optics (12 atoms, 384 k-points, 113 bands, k·p interpolation between the k-points): 91 s on 4 vCPUs (AMD EPYC)."]}}